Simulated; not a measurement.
{"formula": "Ti4Ni2As3", "space_group": "Amm2", "property": "electric field gradients and quadrupole couplings", "method": {"name": "r²SCAN", "program": "our DFT code", "known_error": "In our tests on 74 crystals, 83 quadrupole couplings of various elements lay typically 10% from the measured ones, and within 25% four times in five, though small ones can be far off."}, "notes": ["The gradients are for atoms at rest. Vzz is the tensor's principal value of largest size. A coupling is the size of eQVzz/h, for the isotope's tabulated quadrupole moment Q (Stone, IAEA, INDC(NDS)-0833, 2021). A site's number counts its element's sites in the structure's order.", "The gradient at Ni is less sure than the known error says. In our repeats of gradients over 0.3 × 10²¹ V/m² that passed our other checks, our DFT code's and VASP's sizes differed by over a quarter at 17 of 48 sites of Ni and 12 of 44 of Ir, against 4% of all others."], "caution": "Some of these results are doubtful; see the notes after them.", "structure": {"cell": {"a": 3.554, "b": 11.186, "c": 6.508}, "sites": [["Ti", "2a", 0, 0, 0], ["Ti", "2b", 0.5, 0, 0.3401], ["Ti", "4d", 0, 0.2026, 0.3781], ["Ni", "4e", 0.5, 0.1304, 0.7108], ["As", "2a", 0, 0, 0.6112], ["As", "4e", 0.5, 0.1688, 0.0772]], "relaxed_in": "r²SCAN", "starting_structure": "a calculated one, made by putting other elements into a structure from the Materials Project or the Crystallography Open Database and relaxing it with the learned potential PET-OMat"}, "values": {"sites": {"Ti1": {"Vzz_1e21_V_per_m2": -3.7, "asymmetry": 0.23, "isotope": "49Ti", "quadrupole_coupling_size_MHz": 22.1, "highest_NQR_line_MHz": 4.71}, "Ti2": {"Vzz_1e21_V_per_m2": -1.19, "asymmetry": 0.99, "isotope": "49Ti", "quadrupole_coupling_size_MHz": 7.11, "highest_NQR_line_MHz": 1.36}, "Ti3": {"Vzz_1e21_V_per_m2": 2.47, "asymmetry": 0.78, "isotope": "49Ti", "quadrupole_coupling_size_MHz": 14.7, "highest_NQR_line_MHz": 2.95}, "Ni": {"Vzz_1e21_V_per_m2": 1.13, "asymmetry": 0.37, "isotope": "61Ni", "quadrupole_coupling_size_MHz": 4.43, "highest_NQR_line_MHz": 2.26}, "As1": {"Vzz_1e21_V_per_m2": 6.93, "asymmetry": 0.78, "Vzz_axis": "along b", "isotope": "75As", "quadrupole_coupling_size_MHz": 52.1, "highest_NQR_line_MHz": 28.6}, "As2": {"Vzz_1e21_V_per_m2": 5.72, "asymmetry": 0.22, "Vzz_axis": "at 31° to its shortest bond (to Ni)", "isotope": "75As", "quadrupole_coupling_size_MHz": 43.0, "highest_NQR_line_MHz": 21.7}}}, "ground_state": {"method": "r²SCAN", "program": "our DFT code", "energy_above_hull_meV_per_atom": 23, "magnetic_order": "none"}, "notes_on_the_results": {"notes": ["By Löwdin's projections, As1's p orbital along the axis of Vzz holds 1.32 electrons, and the two across it 1.35 each on average; As2's p orbital along the axis of Vzz holds 1.32 electrons, and the two across it 1.34 each on average. These counts move charge from anions to cations, so they compare only between sites with like neighbours, and to about 0.03 electron. In our tests an imbalance of under 0.2 electron followed the gradient poorly.", "At Ti1, Ti2, Ti3 and Ni, a coarser mesh of k-points may change the gradient by up to a quarter, or by 0.04 × 10²¹ V/m² where it is small.", "Where the asymmetry is near 1, Vzz's sign and axis say little."]}, "run_times": {"this_property": ["Our DFT code, r²SCAN single point with electric field gradients, 2 runs (9 atoms): 37 s (1,500 k-points) and 61 s (3,072 k-points) on 16 vCPUs (AMD EPYC).", "Our DFT code, r²SCAN single point (9 atoms, 720 k-points): 77 s on 4 vCPUs (AMD EPYC).", "Together these used 31 vCPU-minutes."]}}